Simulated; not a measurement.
{"material": "amorphous Ag₂₁Sb₇S₇₂", "nominal_atomic_percent": {"Ag": 21.0, "S": 72.0, "Sb": 7.0}, "how_its_cells_were_made": "The learned potential PET-MAD-S 1.6 cooled 6 melts of about 100 atoms (starting temperature 800 to 1000 K) at 9.2 to 11 K/ps, under 1 GPa and with its pressure corrected to DFT's, to 45% of their starting temperature, and then to 300 K in a few ps. VASP, in r²SCAN+rVV10 without spin, then relaxed each glass's atoms and volume at 0 K. The melts were cooled under a load, which was chosen to bring six trial glasses near their measured densities. So fast a quench leaves more disorder than a real glass has, and the composition may really crystallise or unmix.", "cell": "Number 6 of 6. One cell's values scatter about the glass's.", "atoms_in_the_cell": {"Ag": 21, "S": 72, "Sb": 7}, "structure": {"method": "A learned potential's quench, last relaxed in r²SCAN+rVV10 by our DFT code.", "cubic_cell_side_angstrom": 13.15, "positions_angstrom": {"Ag": [[12.22, 11.36, 2.69], [2.32, 8.46, 11.49], [2.46, 12.42, 4.86], [3.66, 7.91, 0.89], [2.52, 8.51, 6.8], [6.04, 7.47, 5.61], [1.91, 12.23, 10.65], [12.81, 6.45, 9.14], [4.69, 11.09, 8.16], [12.84, 8.8, 3.77], [10.83, 12.18, 9.71], [13.12, 2.84, 11.46], [8.39, 5.49, 1.6], [0.79, 0.47, 6.96], [9.57, 7.58, 6.16], [2.74, 3.5, 2.43], [10.64, 5.89, 11.14], [8.47, 1.72, 3.17], [11.59, 8.59, 0.8], [9.03, 11.21, 4.13], [5.54, 1.18, 0.81]], "S": [[3.82, 0.36, 8.48], [11.95, 0.57, 3.65], [3.91, 2.87, 0.03], [7.74, 7.23, 9.89], [0.28, 6.52, 6.05], [0.0, 5.22, 2.52], [12.74, 6.81, 12.12], [10.71, 1.52, 7.89], [8.63, 11.16, 7.31], [6.47, 5.45, 12.95], [2.73, 6.72, 3.58], [7.62, 5.98, 6.8], [7.36, 10.94, 9.06], [12.84, 4.02, 9.2], [8.24, 9.76, 5.92], [9.99, 10.45, 1.99], [10.66, 7.6, 3.86], [6.62, 12.4, 1.9], [5.69, 8.78, 7.77], [3.19, 1.11, 6.68], [5.84, 7.38, 12.7], [12.49, 10.08, 5.99], [3.13, 0.23, 1.93], [0.52, 9.95, 13.0], [7.11, 12.95, 3.77], [11.47, 9.72, 8.32], [0.13, 10.01, 9.38], [7.24, 0.99, 8.44], [5.74, 7.71, 9.46], [11.66, 12.93, 7.48], [3.91, 5.65, 2.32], [10.16, 0.45, 4.42], [1.2, 10.7, 6.42], [6.87, 2.85, 5.71], [3.08, 5.79, 9.76], [6.97, 8.88, 2.71], [8.16, 4.44, 5.58], [10.74, 10.83, 11.79], [9.35, 4.24, 9.89], [5.02, 9.46, 2.73], [11.38, 2.99, 1.57], [2.77, 5.97, 11.91], [3.61, 10.5, 10.57], [0.93, 5.31, 12.5], [7.41, 2.56, 12.19], [10.82, 7.84, 8.43], [0.95, 6.99, 2.42], [1.96, 1.32, 3.24], [1.36, 3.38, 8.24], [11.04, 3.66, 12.8], [1.27, 8.36, 9.12], [5.41, 3.0, 4.23], [12.99, 0.32, 10.96], [9.83, 3.7, 2.7], [5.13, 10.93, 11.95], [3.09, 3.81, 9.42], [5.57, 12.87, 11.9], [12.82, 2.4, 5.43], [9.53, 7.19, 13.15], [9.8, 0.6, 0.5], [5.42, 1.58, 9.13], [6.96, 6.95, 3.33], [3.71, 6.26, 6.75], [4.66, 11.22, 5.56], [1.42, 10.52, 3.07], [2.16, 0.04, 0.18], [6.46, 3.01, 2.45], [2.13, 10.09, 1.14], [11.02, 2.7, 6.16], [4.34, 9.36, 4.81], [8.07, 12.74, 9.77], [2.49, 1.91, 12.16]], "Sb": [[12.28, 12.33, 13.03], [11.61, 5.54, 4.59], [2.09, 4.93, 5.67], [8.73, 11.6, 0.21], [7.98, 8.57, 12.02], [6.99, 4.48, 10.62], [9.65, 2.03, 11.4]]}}, "density": {"method": "The volume that VASP's r²SCAN+rVV10 gave after the learned potential's quench.", "known_error": "It was about 4% under the measured density in 32 chalcogenide glasses and films.", "g_per_cm3": 3.96}, "thermal_conductivity": {"method": "Calculated by the harmonic theory of Allen and Feldman, in r²SCAN+rVV10 without spin, by our plane-wave PAW DFT code. That relaxed the cell's atoms again at its volume, to 0.003 eV/Å, and found its force constants by perturbation theory, at 420 eV and Γ. They were interpolated to 4×4×4 wavevectors. The long-ranged forces of the Born charges are left out in this cell, where the filled and empty levels at that k-point, which may be a defect's, lie within 0.5 eV, and the levels there are smeared by 0.05 eV. A mode's diffusivity sums its couplings to the others by the heat flux, and we gave that sum's delta function a Gaussian's standard deviation of 0.51 meV, which is four spacings of the lower half of the modes. The modes have Bose–Einstein statistics, and the structure is frozen at every temperature. Anharmonicity, the long free paths of sound waves, any electrons' heat and a film's interfaces are left out.", "known_error": "It usually reads low, and it failed its check on changes. For about 35 chalcogenide glasses and films at room temperature, it gave a median of about 0.75 of the measured value, and 0.6 to 1.15 for eight in ten. Most bulk selenides read about 0.7, as did Ge₂Sb₂Te₅, the best-measured film, while one laboratory's films and two Te-rich glasses mostly read high. It followed the changes among bulk Ge–Ga–Se glasses, but among like tellurides it did worse than assuming none. Other temperatures are unchecked, and many such glasses soften or crystallise below 600 K.", "at_300_k_w_per_m_k": 0.206, "along_x_y_and_z_at_300_k_w_per_m_k": [0.2, 0.222, 0.197], "by_temperature_w_per_m_k": {"100 K": 0.176, "150 K": 0.193, "200 K": 0.2, "250 K": 0.204, "300 K": 0.206, "400 K": 0.208, "500 K": 0.209, "600 K": 0.21}}, "run_times": ["r²SCAN+rVV10 relaxation, perturbation theory and Allen–Feldman sums in our DFT code (100 atoms): 754 s on 16 vCPUs (AMD EPYC)."]}